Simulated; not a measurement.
{"step": "H in the O vacancy → the vacancy + H on a nearby anion, in a cell of charge +1", "site": "a vacancy of O", "place": "2.0 Å into the amorphous HfO₂ from interface 2, amorphous InGa₃Zn₂O₈ over amorphous HfO₂", "stack": "amorphous HfO₂ on amorphous InGa₃Zn₂O₈", "series": ["the reactions of one O vacancy (at O111, a vacancy of O) in a stack of amorphous HfO₂ on amorphous InGa₃Zn₂O₈, by the reagent", "the step H in the O vacancy → the vacancy + H on a nearby anion, in a cell of charge +1, at the O vacancy of amorphous HfO₂ in a stack of amorphous HfO₂ on amorphous InGa₃Zn₂O₈, by its depth at interface 2, amorphous InGa₃Zn₂O₈ over amorphous HfO₂", "H in the O vacancy → the vacancy + H on a nearby anion, in a cell of charge +1, at the vacancy that O111 leaves in a stack of amorphous HfO₂ on amorphous InGa₃Zn₂O₈, and in stacks made from the same glass, by the channel's share of In among In and Ga"], "model": "The clean cell has 260 atoms and is 11.0 × 11.0 Å in the plane. It repeats 14 Å of amorphous InGa₃Zn₂O₈ and 12 Å of amorphous HfO₂, with no vacuum. The periodic stack has 14 Å of amorphous InGa₃Zn₂O₈ and 12 Å of amorphous HfO₂, with two abrupt interfaces and no hydrogen. Both glasses were melted and quenched together, with walls to keep their cations from mixing, on the learned potential NEP89, and then annealed on the learned potential PET-MAD, while a restraint kept the layers from polarising along the normal. This one was chosen from 8 that r²SCAN relaxed, by their energies, gaps, built-in fields and odd coordinations. It was quenched as InGaZnO₄, and Ga then replaced half of the In, evenly in depth and on the sites with fewer neighbours. r²SCAN aged it by keeping whichever of 601 local disturbances lowered it, and relaxed its atoms and its period at a fixed area. The glass rearranged on that replacement, with atoms moving by up to 2.3 Å, so a site may have other neighbours than in the InGaZnO₄ stack. It is one model of many possible local structures.", "method": "Plane-wave PAW DFT in our DFT code, with waves that fade out about a cutoff of 510 eV and end at 561, the one k-point (¼, ¼, ¼) and 0.01 eV of Gaussian smearing. A model of springs sketched routes for this step, with its possible partners and the sides from which they meet. A learned potential followed those, and proposed 4 routes. The meta-GGA r²SCAN took a single point at each one's top, and relaxed the ends of the lowest 3, with all atoms free in a fixed lattice. It ran a climbing-image nudged elastic band of five inner images on 2 of them, and the one with about the lowest top is given, with a preference for the named bonds and for low ends. The screened hybrid HSE06 then relaxed that route's ends and band again. The values in the double range-separated hybrid HISS are single points on HSE06's structures. A charge's periodic images are removed by this study's own solution of Komsa and Pasquarello's model for layered dielectrics. A band edge is the bulk's in the same functional, lined up by the potential in its layer. Every functional's start, top and end were solved with a search for lower electronic states. This is one step at one site of one model, and another mechanism can be lower. The energies have no vibrations, tunnelling or temperature.", "known_errors": "Against 10 measured activation energies of H₂'s reaction with dangling bonds and of the H's loss, with zero-point terms, HSE06 was 0.35 eV off on average (16% of their size). That missed our marks, but beat predicting no change between like cases. The others' mean misses were: HISS 0.36 eV (17%), r²SCAN 0.39 eV (18%). At the Si and Ge of a channel, its barriers counted from H₂ in the gas were on average 0.33 eV too low (21%), and its energies to free an H atom 0.48 eV too high (18%). Some of the measured barriers count from H₂ dissolved in the oxide, which could move that first error by 0.1 eV (6%) either way. Those are all in Si, SiGe, SiC or SiO₂, and no other material's, passivant's or step's energy was checked. In 162 cases drawn at random, a wider search from another seed found a top over 0.1 eV lower in r²SCAN for 11, by up to 1.05 eV (65% of its barrier). In 124 cases, VASP's r²SCAN barrier on the same structures differed by 0.01 eV on average (0.9%).", "notes": ["In HSE06 and r²SCAN an atom over 5 Å away moves by over 0.4 Å between the ends, so the energies may include a change in the stack itself.", "In r²SCAN another route's end, with the products placed otherwise, lies 0.11 eV under this one's, so the barrier from there is that much higher.", "The two paths differ in whether Hf149–O207 and Ga36–O102 change, so some of the functionals' spread may come from that.", "In HSE06, HISS and r²SCAN the end has two electrons in the stack's own bands, or on atoms further from the site. Its energy then may depend on this thin cell, so no barrier or reaction energy uses it."], "conventions": "The reaction energy is the end's less the start's. Each is this route's own local minimum, with the reactants or the products side by side, and their lowest form can lie well under it. Atoms keep their numbers in the clean stack, but for added ones and the site's own H, which follow those, and z runs across the layers. Each near atom is given in one periodic image, so a bond may cross the cell's edge. An IAO charge is an atom's charge in our DFT code's intrinsic atomic orbitals. This thin cell's gap is wider than the bulk's, so it can hold a carrier on atoms that it would leave in a thick layer.", "bonds_in_HSE06": {"broken": ["In24–O231", "In39–O61", "Zn49–O98", "Hf149–O207", "Hf151–H261", "Hf152–H261", "Hf157–H261"], "formed": ["In39–O204", "Zn49–O215", "Hf152–O231", "O207–H261"]}, "barrier_eV": {"HSE06": 2.35, "HISS": 2.55, "r²SCAN": 2.39}, "agreement_of_the_functionals": {"spread_of_the_barrier": "0.20 eV, or 9% of HSE06's barrier"}, "paths": {"HSE06": {"distance_along_it_angstrom": [0.0, 1.02, 2.09, 2.97, 3.96, 4.89, 5.79], "uncorrected_energy_eV": [0.0, 0.18, 2.34, 2.17, 1.82, 1.3, 1.2], "lengths_angstrom": {"In24–O231": [2.19, 2.14, 2.13, 2.14, 2.35, 2.86, 2.95], "In39–O61": [2.32, 2.28, 2.35, 2.41, 2.45, 2.47, 2.92], "In39–O204": [2.98, 3.08, 3.07, 3.0, 2.95, 2.86, 2.45], "Zn49–O98": [2.16, 2.15, 2.15, 2.17, 2.26, 2.69, 3.05], "Zn49–O215": [3.23, 3.29, 3.29, 3.25, 3.14, 2.6, 2.17], "Hf149–O207": [2.17, 2.11, 2.35, 2.33, 2.52, 2.73, 2.86], "Hf151–H261": [2.08, 2.14, 2.3, 2.67, 2.88, 2.78, 2.74], "Hf152–O231": [3.03, 3.28, 3.32, 3.25, 2.71, 2.09, 2.08], "Hf152–H261": [2.0, 2.08, 2.78, 3.5, 3.95, 4.08, 4.06], "Hf157–H261": [2.35, 2.37, 2.73, 2.91, 3.03, 3.04, 2.99], "O207–H261": [2.7, 2.44, 1.2, 0.98, 0.98, 0.98, 0.98]}}, "r²SCAN": {"distance_along_it_angstrom": [0.0, 1.0, 1.98, 2.77, 3.55, 4.46, 5.28], "uncorrected_energy_eV": [0.0, 0.29, 2.38, 2.01, 1.45, 1.05, 0.97], "lengths_angstrom": {"In24–O231": [2.2, 2.15, 2.15, 2.19, 2.43, 2.82, 2.89], "Ga36–O102": [2.7, 2.63, 2.63, 2.64, 2.64, 2.59, 2.29], "In39–O61": [2.33, 2.3, 2.36, 2.41, 2.45, 2.5, 2.86], "In39–O204": [2.94, 3.04, 3.03, 3.02, 2.91, 2.81, 2.44], "Zn49–O98": [2.15, 2.14, 2.15, 2.22, 2.31, 2.7, 3.02], "Zn49–O215": [3.25, 3.3, 3.3, 3.22, 3.09, 2.58, 2.18], "Hf151–H261": [2.08, 2.16, 2.31, 2.79, 2.87, 2.77, 2.76], "Hf152–O231": [3.0, 3.25, 3.27, 3.1, 2.56, 2.11, 2.1], "Hf152–H261": [1.99, 2.12, 2.82, 3.55, 3.97, 4.07, 4.07], "Hf157–H261": [2.36, 2.4, 2.74, 2.96, 3.02, 3.02, 3.0], "O207–H261": [2.71, 2.33, 1.19, 0.98, 0.98, 0.99, 0.99]}}}, "hydrogen's_vibrations_in_r²SCAN": {"moving_atoms_with_all_others_held": ["H261"], "harmonic_modes_per_cm": {"start": [729, 1221, 1433], "top": ["1116i", 1146, 1174], "end": [900, 996, 3209]}, "zero_point_energy_to_add_eV": {"barrier": {"H": -0.066, "D": -0.047}, "reverse_barrier": {"H": -0.173, "D": -0.122}, "reaction_energy": {"H": 0.107, "D": 0.075}}}, "rates": {"about": "Estimates as (kT/h) exp(−barrier/kT), with any zero-point term above, and with no entropy or tunnelling. They are for atoms that already lie as at that end, so the supply of a reactant isn't in them. A barrier under 0.15 eV has none, nor has a path with no top between its ends, or an end that is held or that lies over a dip. The isotope ratio is from the harmonic partition functions of the modes above. An error of 0.1 eV is a factor of 18 at 125 °C, and of 6 at 400 °C.", "forward at 125 °C": {"log10_per_second": {"HSE06": -16.0, "HISS": -18.5, "r²SCAN": -16.5}, "spread_in_decades": 2.5, "rate_over_that_with_D_for_every_moving_H": 1.9}, "forward at 400 °C": {"log10_per_second": {"HSE06": -4.0, "HISS": -5.5, "r²SCAN": -4.3}, "spread_in_decades": 1.5, "rate_over_that_with_D_for_every_moving_H": 1.6}}, "electrons_in_HSE06": {"gap of amorphous InGa₃Zn₂O₈, eV": 2.86, "start": {"iao_charges": {"H261": -0.31, "Hf152": 1.46, "Hf151": 1.53, "Hf157": 1.56, "O207": -0.83}, "localised orbitals over the valence edge of amorphous InGa₃Zn₂O₈": [{"eV": 5.6, "spin": "both", "filling": 0.0, "largest_shares": {"Hf152": 0.11, "H261": 0.06, "In32": 0.04, "Hf151": 0.04}}]}, "top": {"iao_charges": {"H261": 0.11, "Hf152": 1.3, "Hf151": 1.38, "Hf157": 1.47, "O207": -0.82}, "localised orbitals over the valence edge of amorphous InGa₃Zn₂O₈": [{"eV": 2.36, "spin": "both", "filling": 1.0, "largest_shares": {"H261": 0.3, "Hf152": 0.15, "O207": 0.12, "Hf151": 0.07}}, {"eV": 5.41, "spin": "both", "filling": 0.0, "largest_shares": {"Hf152": 0.17, "Hf157": 0.08, "H261": 0.06, "O224": 0.03}}]}, "end": {"iao_charges": {"H261": 0.38, "Hf152": 1.52, "Hf151": 1.56, "Hf157": 1.57, "O207": -0.78}}}, "ends_in_HSE06": {"start": [{"atom": "H261", "bonds_angstrom": {"Hf152": 1.997, "Hf151": 2.083, "Hf157": 2.353}, "bond_angles_degrees": [110.6, 110.9, 138.3]}, {"atom": "Hf152", "bonds_angstrom": {"O67": 1.99, "H261": 1.997, "O233": 2.02, "O107": 2.088, "O224": 2.091, "O192": 2.097}}, {"atom": "Hf151", "bonds_angstrom": {"O200": 1.945, "O100": 1.988, "O106": 2.077, "H261": 2.083, "O192": 2.164, "O207": 2.433}}, {"atom": "Hf157", "bonds_angstrom": {"O138": 1.97, "O205": 1.986, "O86": 2.01, "O224": 2.151, "O71": 2.159, "H261": 2.353}}, {"atom": "O207", "bonds_angstrom": {"Ga31": 1.83, "Hf149": 2.169, "Hf151": 2.433}, "bond_angles_degrees": [107.3, 112.6, 140.0]}], "end": [{"atom": "H261", "bonds_angstrom": {"O207": 0.984}}, {"atom": "Hf152", "bonds_angstrom": {"O67": 2.01, "O233": 2.021, "O107": 2.042, "O231": 2.082, "O192": 2.115, "O224": 2.252}}, {"atom": "Hf151", "bonds_angstrom": {"O200": 1.911, "O100": 1.988, "O106": 2.005, "O192": 2.117, "O207": 2.339}}, {"atom": "Hf157", "bonds_angstrom": {"O138": 1.958, "O86": 1.993, "O205": 2.016, "O71": 2.144, "O224": 2.153}}, {"atom": "O207", "bonds_angstrom": {"H261": 0.984, "Ga31": 1.94, "Hf151": 2.339}, "bond_angles_degrees": [103.1, 113.1, 124.3]}]}, "near_atoms_in_HSE06_angstrom": {"start": {"H261": [-1.07, -0.81, -0.42], "O207": [0.54, 1.19, 0.44], "Ga31": [0.5, 0.32, 2.05], "Hf151": [-1.63, 1.19, -0.67], "O205": [0.91, -0.61, -2.21], "Hf157": [0.38, -2.36, -1.44], "O233": [-0.65, -1.08, 2.19], "Hf152": [-2.17, -1.67, 1.0], "O192": [-2.66, 0.36, 1.05], "O244": [2.98, -0.1, -0.44], "O200": [-1.97, 0.35, -2.39], "O86": [1.83, -2.66, -0.08], "Hf149": [2.58, 1.83, 0.1], "O224": [-1.01, -3.12, 0.03], "O62": [2.16, -0.54, 2.41], "O100": [-0.92, 2.97, -1.2], "O75": [-0.33, 1.32, 3.4], "O61": [-0.67, 3.34, 1.86], "O71": [-0.89, -2.27, -3.18], "Hf175": [3.08, 0.02, -2.57], "O108": [1.83, 3.68, -0.42], "O238": [2.93, 1.98, 2.15], "Hf150": [-0.05, 4.22, 0.2], "O106": [-3.61, 1.74, -0.95], "Hf155": [-4.81, 0.95, 0.69], "Hf142": [-4.18, 0.59, -2.63], "O98": [3.21, -3.26, 2.23], "O231": [-3.22, -1.19, 3.8], "In39": [-2.57, 4.45, 2.59], "O204": [-4.29, -5.11, 0.62], "In24": [-3.25, -1.04, 5.98], "Zn49": [4.4, -4.43, 3.61], "O215": [5.26, -5.41, 6.57]}, "top, those over 0.1 Å from the start": {"H261": [0.0, 0.0, 0.0], "O207": [0.54, 0.97, 0.46], "Ga31": [0.49, 0.31, 2.19], "Hf151": [-1.78, 1.23, -0.78], "O233": [-1.04, -0.74, 2.45], "Hf152": [-2.08, -1.61, 0.88], "O192": [-2.76, 0.34, 0.83], "O200": [-2.08, 0.33, -2.45], "Hf149": [2.69, 1.83, 0.1], "O75": [-0.2, 1.43, 3.49], "O106": [-3.74, 1.81, -1.05], "Hf142": [-4.27, 0.58, -2.69], "O231": [-3.35, -1.28, 3.94]}, "end, those over 0.1 Å from the start": {"H261": [0.62, 0.16, -0.41], "O207": [0.24, 0.78, 0.26], "Ga31": [0.46, 0.15, 2.09], "Hf151": [-1.8, 1.4, -0.69], "O205": [0.8, -0.74, -2.05], "Hf157": [0.33, -2.61, -1.48], "O233": [-0.67, -1.27, 2.15], "Hf152": [-2.48, -1.76, 1.39], "O192": [-2.67, 0.28, 0.89], "O244": [2.89, -0.01, -0.43], "O200": [-1.94, 0.27, -2.22], "O86": [1.88, -2.68, -0.23], "Hf149": [2.85, 1.95, 0.08], "O224": [-1.09, -2.98, 0.09], "O62": [2.18, -0.5, 2.29], "O100": [-0.96, 3.12, -1.22], "O61": [-0.29, 3.2, 1.69], "Hf150": [0.06, 4.29, 0.16], "O106": [-3.72, 1.84, -1.05], "O98": [3.13, -3.16, 2.09], "O231": [-3.28, -1.33, 3.26], "In39": [-2.69, 4.61, 2.56], "O204": [-4.12, -5.27, 0.91], "In24": [-3.31, -0.95, 6.18], "Zn49": [4.65, -4.63, 4.29], "O215": [5.22, -5.24, 6.29]}}, "other_routes_in_r²SCAN": ["Its top lies 0.05 eV over the given one's."], "run_times": ["r²SCAN relaxation in our DFT code (260 atoms): 227 s on 16 vCPUs (AMD EPYC).", "r²SCAN single point with a search for lower states in our DFT code, 4 runs (260 atoms): 189 to 609 s each on 32 vCPUs (AMD EPYC, Intel Xeon).", "sketches of the reaction's routes from a model of springs: 6 s on 2 vCPUs (AMD EPYC).", "searches for saddles and their ends with a learned potential, and not DFT (260 atoms): 50 s on one shared H100.", "r²SCAN single point in our DFT code, 4 runs (260 atoms): 92 to 216 s each on 16 vCPUs (AMD EPYC, Intel Xeon).", "r²SCAN relaxation of a reaction's end in our DFT code, 6 runs (260 atoms): 144 to 658 s each on 16 vCPUs (AMD EPYC, Intel Xeon).", "r²SCAN elastic band in our DFT code, 2 runs (260 atoms): 752 to 1,180 s each on 32 vCPUs (AMD EPYC).", "HSE06 relaxation in our DFT code (260 atoms): 405 s on 32 vCPUs (AMD EPYC).", "HSE06 single point with a search for lower states in our DFT code (260 atoms): 1,134 s on 32 vCPUs (AMD EPYC).", "HSE06 relaxation of a reaction's end in our DFT code, 2 runs (260 atoms): 22 to 23 s each on one H200.", "HSE06 elastic band in our DFT code (260 atoms): 255 s on one H200.", "HSE06 single point with a search for lower states in our DFT code, 3 runs (260 atoms): 62 to 73 s each on one H200.", "HISS single point with a search for lower states in our DFT code, 3 runs (260 atoms): 77 to 84 s each on one H200.", "HISS single point with a search for lower states in our DFT code (260 atoms): 1,857 s on 32 vCPUs (Intel Xeon).", "r²SCAN displacements of hydrogen in our DFT code, 3 runs (260 atoms): 241 to 617 s each on 16 vCPUs (AMD EPYC, Intel Xeon)."]}